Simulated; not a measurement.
{"series": "Ions by the loss of H from MH3(hmds), in the gas", "what_changes": "the central atom, M", "about": "These values are gathered from the members' own records, and the series may have further members that aren't given here. A pair of members is compared in the methods that have both. The methods disagree on it if two put it in opposite orders, each by more than any stated margin, and it's otherwise too close to tell if one is within that margin. Signs are counted likewise. A percentage is null where the mean size is within the margin. Agreement between methods doesn't show that they're right.", "quantities": [{"quantity": "the threshold at 0 K of dissociative attachment, with the electron on what is lost, in eV", "methods_and_checks": ["A threshold is the least energy that an electron has to bring for the parts at rest, with no barrier or resonance calculated, and a negative one means that the step gives out energy. Single points in PySCF, in a triple-zeta basis with diffuse functions (quadruple zeta for CCSD(T)), on ωB97X-D3(BJ) structures, with a shared spin–orbit shift and, unless the value is vertical, zero-point energy. A member may never have been made. Each ion has the lowest form that any start reached. Other isomers weren't searched for, and may lie lower. Thresholds of attachment aren't checked against measurements."], "members": [{"member": "e⁻ + SiH3(hmds) → SiH2(hmds) + H⁻", "ωB97M-V": 3.12, "PBE0-D3(BJ)": 3.07, "r²SCAN-D4": 2.98, "B2GP-PLYP-D3(BJ)": 3.27}, {"member": "e⁻ + GeH3(hmds) → GeH2(hmds) + H⁻", "ωB97M-V": 2.68, "PBE0-D3(BJ)": 2.74, "r²SCAN-D4": 2.64, "B2GP-PLYP-D3(BJ)": 2.89}, {"member": "e⁻ + SnH3(hmds) → SnH2(hmds) + H⁻", "ωB97M-V": 2.36, "PBE0-D3(BJ)": 2.42, "r²SCAN-D4": 2.3, "B2GP-PLYP-D3(BJ)": 2.54}], "agreement": {"margin": 0.05, "all methods": {"on_each_member's_sign": {"agree": 3, "disagree": 0}, "on_each_pair's_order": {"agree": 3, "disagree": 0}}, "PBE0-D3(BJ) against ωB97M-V": {"on_each_member's_sign": {"agree": 3, "disagree": 0}, "on_each_pair's_order": {"agree": 3, "disagree": 0}, "mean_difference": 0.0233, "mean_absolute_difference_as_percent_of_the_mean_size": 2.1, "mean_absolute_difference_in_changes_between_members_as_percent_of_their_mean_size": 14.5}, "r²SCAN-D4 against ωB97M-V": {"on_each_member's_sign": {"agree": 3, "disagree": 0}, "on_each_pair's_order": {"agree": 3, "disagree": 0}, "mean_difference": -0.08, "mean_absolute_difference_as_percent_of_the_mean_size": 2.9, "mean_absolute_difference_in_changes_between_members_as_percent_of_their_mean_size": 13.2}, "B2GP-PLYP-D3(BJ) against ωB97M-V": {"on_each_member's_sign": {"agree": 3, "disagree": 0}, "on_each_pair's_order": {"agree": 3, "disagree": 0}, "mean_difference": 0.18, "mean_absolute_difference_as_percent_of_the_mean_size": 6.6, "mean_absolute_difference_in_changes_between_members_as_percent_of_their_mean_size": 7.9}}}, {"quantity": "the threshold at 0 K of dissociative ionisation, in eV", "methods_and_checks": ["A threshold is the least energy that an electron has to bring for the parts at rest, with no barrier or resonance calculated, and a negative one means that the step gives out energy. Single points in PySCF, in a triple-zeta basis with diffuse functions (quadruple zeta for CCSD(T)), on ωB97X-D3(BJ) structures, with a shared spin–orbit shift and, unless the value is vertical, zero-point energy. A member may never have been made. Each ion has the lowest form that any start reached. Other isomers weren't searched for, and may lie lower. The check that follows covers only the members that are marked as within it. On 16 measured thresholds of dissociative ionisation (of halomethanes, three hydrides and three carbonyls), ωB97M-V is off by a mean of 0.25 eV (2.1%), which passes the limit of 3% that was set beforehand, as do its trends."], "members": [{"member": "e⁻ + SiH3(hmds) → SiH2(hmds)⁺ + H + 2 e⁻", "ωB97M-V": 9.79, "PBE0-D3(BJ)": 9.72, "r²SCAN-D4": 9.78, "B2GP-PLYP-D3(BJ)": 9.72}, {"member": "e⁻ + GeH3(hmds) → GeH2(hmds)⁺ + H + 2 e⁻", "ωB97M-V": 9.67, "PBE0-D3(BJ)": 9.56, "r²SCAN-D4": 9.63, "B2GP-PLYP-D3(BJ)": 9.57}, {"member": "e⁻ + SnH3(hmds) → SnH2(hmds)⁺ + H + 2 e⁻", "ωB97M-V": 9.61, "PBE0-D3(BJ)": 9.45, "r²SCAN-D4": 9.53, "B2GP-PLYP-D3(BJ)": 9.55}], "agreement": {"margin": 0.05, "all methods": {"on_each_member's_sign": {"agree": 3, "disagree": 0}, "on_each_pair's_order": {"agree": 2, "disagree": 0, "too_close_to_tell": 1}}, "PBE0-D3(BJ) against ωB97M-V": {"on_each_member's_sign": {"agree": 3, "disagree": 0}, "on_each_pair's_order": {"agree": 3, "disagree": 0}, "mean_difference": -0.113, "mean_absolute_difference_as_percent_of_the_mean_size": 1.2, "mean_absolute_difference_in_changes_between_members_as_percent_of_their_mean_size": 50.0}, "r²SCAN-D4 against ωB97M-V": {"on_each_member's_sign": {"agree": 3, "disagree": 0}, "on_each_pair's_order": {"agree": 3, "disagree": 0}, "mean_difference": -0.0433, "mean_absolute_difference_as_percent_of_the_mean_size": 0.4, "mean_absolute_difference_in_changes_between_members_as_percent_of_their_mean_size": 38.9}, "B2GP-PLYP-D3(BJ) against ωB97M-V": {"on_each_member's_sign": {"agree": 3, "disagree": 0}, "on_each_pair's_order": {"agree": 2, "disagree": 0, "too_close_to_tell": 1}, "mean_difference": -0.0767, "mean_absolute_difference_as_percent_of_the_mean_size": 0.8, "mean_absolute_difference_in_changes_between_members_as_percent_of_their_mean_size": 22.2}}}, {"quantity": "the threshold at 0 K of dissociative attachment, with the electron on what remains, in eV", "methods_and_checks": ["A threshold is the least energy that an electron has to bring for the parts at rest, with no barrier or resonance calculated, and a negative one means that the step gives out energy. Single points in PySCF, in a triple-zeta basis with diffuse functions (quadruple zeta for CCSD(T)), on ωB97X-D3(BJ) structures, with a shared spin–orbit shift and, unless the value is vertical, zero-point energy. A member may never have been made. Each ion has the lowest form that any start reached. Other isomers weren't searched for, and may lie lower. Thresholds of attachment aren't checked against measurements."], "members": [{"member": "e⁻ + SiH3(hmds) → SiH2(hmds)⁻ + H", "ωB97M-V": 2.37, "PBE0-D3(BJ)": 2.34, "r²SCAN-D4": 2.37, "B2GP-PLYP-D3(BJ)": 2.45}, {"member": "e⁻ + GeH3(hmds) → GeH2(hmds)⁻ + H", "ωB97M-V": 1.46, "PBE0-D3(BJ)": 1.47, "r²SCAN-D4": 1.45, "B2GP-PLYP-D3(BJ)": 1.52}, {"member": "e⁻ + SnH3(hmds) → SnH2(hmds)⁻ + H", "ωB97M-V": 0.81, "PBE0-D3(BJ)": 0.78, "r²SCAN-D4": 0.73, "B2GP-PLYP-D3(BJ)": 0.76}], "agreement": {"margin": 0.05, "all methods": {"on_each_member's_sign": {"agree": 3, "disagree": 0}, "on_each_pair's_order": {"agree": 3, "disagree": 0}}, "PBE0-D3(BJ) against ωB97M-V": {"on_each_member's_sign": {"agree": 3, "disagree": 0}, "on_each_pair's_order": {"agree": 3, "disagree": 0}, "mean_difference": -0.0167, "mean_absolute_difference_as_percent_of_the_mean_size": 1.5, "mean_absolute_difference_in_changes_between_members_as_percent_of_their_mean_size": 2.6}, "r²SCAN-D4 against ωB97M-V": {"on_each_member's_sign": {"agree": 3, "disagree": 0}, "on_each_pair's_order": {"agree": 3, "disagree": 0}, "mean_difference": -0.03, "mean_absolute_difference_as_percent_of_the_mean_size": 1.9, "mean_absolute_difference_in_changes_between_members_as_percent_of_their_mean_size": 5.1}, "B2GP-PLYP-D3(BJ) against ωB97M-V": {"on_each_member's_sign": {"agree": 3, "disagree": 0}, "on_each_pair's_order": {"agree": 3, "disagree": 0}, "mean_difference": 0.03, "mean_absolute_difference_as_percent_of_the_mean_size": 4.1, "mean_absolute_difference_in_changes_between_members_as_percent_of_their_mean_size": 8.3}}}]}